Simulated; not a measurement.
{"formula": "Y3CuSiS7", "space_group": "P6_3", "property": "Seebeck coefficient against doping and temperature", "of": {"carriers": "holes"}, "method": {"name": "Boltzmann equation at a constant relaxation time, on HSE06's bands with spin–orbit coupling, as our own script fitted them to its levels and r²SCAN's", "program": "The DFT code and BoltzTraP2 26.3.1", "known_error": "In our only tests with gaps over 1 eV in r²SCAN, on three oxides and TiCoSb, whose gaps reach 2.2 eV, it fell short of all 14 measured coefficients, typically by a third. Our checks add no k-points between the lines that a note describes, so a value can occasionally be off by several times what they show, above all where many bands cross near an edge, as in a supercell."}, "notes": ["Each mass is that of one parabolic band with as many holes and the same conductivity or Seebeck coefficient.", "The values without an axis are for grains of all orientations side by side.", "While one sign of carrier conducts, the coefficient depends on how the relaxation time changes with energy, and not on its length. The second set of values has scattering in proportion to the density of states, which in doped crystals missed measurements by more, nearly always falling short, and sometimes had the wrong sign.", "The highest power factor is sought among the dopings of 10¹⁷ to 10²¹ per cm³ that give the coefficient the carriers' own sign, and leave the Fermi level within 0.5 eV of the gap.", "Doping only moves the Fermi level in the static crystal's bands, which is crude at 10²¹ per cm³. Phonon drag and polarons are left out, and whether the crystal can be so doped or so heated isn't calculated.", "The remaining notes are on the crystal's structure and ground state.", "r²SCAN puts Cu's and Ag's filled d levels too high, so such a compound's gap is typically 0.6 to 1.1 eV too narrow, and can close."], "structure": {"cell": {"a": 9.887, "c": 5.704}, "sites": [["Y", "6c", 0.1291, 0.3574, 0], ["Cu", "2a", 0, 0, 0.4558], ["Si", "2b", "1/3", "2/3", 0.5892], ["S", "2b", "1/3", "2/3", 0.2209], ["S", "6c", 0.0941, 0.2565, 0.4713], ["S", "6c", 0.1072, 0.5835, 0.7375]], "relaxed_in": "r²SCAN", "starting_structure": "a calculated one from the Materials Project"}, "values": {"net_doping_per_cm3": [1e+18, 1e+19, 1e+20, 1e+21], "seebeck_coefficient_microvolt_per_K": {"300 K": [572, 374, 186, 62], "600 K": [672, 474, 280, 108], "900 K": [725, 526, 330, 143]}, "seebeck_coefficient_with_scattering_by_density_of_states_microvolt_per_K": {"300 K": [513, 316, 124, -5], "600 K": [605, 406, 211, 44], "900 K": [664, 466, 269, 89]}, "seebeck_coefficient_by_axis_microvolt_per_K": {"a": {"300 K": [571, 373, 185, 53], "600 K": [665, 467, 272, 95], "900 K": [713, 514, 317, 128]}, "c": {"300 K": [582, 384, 198, 120], "600 K": [720, 523, 330, 166], "900 K": [782, 584, 387, 200]}}, "conductivity_over_relaxation_time_1e18_per_ohm_m_s": {"300 K": [0.021, 0.21, 1.9, 9.9], "600 K": [0.012, 0.12, 1.2, 7.9], "900 K": [0.0083, 0.082, 0.8, 6.2]}, "conductivity_over_relaxation_time_by_axis_1e18_per_ohm_m_s": {"a": {"300 K": [0.028, 0.28, 2.5, 13], "600 K": [0.016, 0.16, 1.5, 9.7], "900 K": [0.01, 0.1, 0.99, 7.4]}, "c": {"300 K": [0.0067, 0.066, 0.61, 4.1], "600 K": [0.0049, 0.049, 0.47, 4.2], "900 K": [0.0042, 0.042, 0.42, 3.9]}}, "fermi_level_below_the_valence_band_top_eV": {"300 K": [-0.11, -0.05, 0.02, 0.12], "600 K": [-0.3, -0.18, -0.05, 0.1], "900 K": [-0.51, -0.33, -0.14, 0.06]}, "conductivity_mass_in_electron_masses": {"300 K": [1.3, 1.3, 1.5, 2.9], "600 K": [2.3, 2.3, 2.4, 3.6], "900 K": [3.4, 3.4, 3.5, 4.5]}, "seebeck_mass_in_electron_masses": {"300 K": [1.8, 1.8, 1.8, 2.1], "600 K": [2.0, 2.0, 2.0, 2.0], "900 K": [2.0, 2.0, 2.0, 1.9]}, "highest_power_factor_over_relaxation_time_1e10_W_per_m_K2_s": {"300 K": 6.7, "600 K": 12, "900 K": 14}, "doping_at_that_power_factor_per_cm3": {"300 K": 1e+20, "600 K": 4e+20, "900 K": 6e+20}, "seebeck_coefficient_at_that_power_factor_microvolt_per_K": {"300 K": 167, "600 K": 177, "900 K": 187}, "gap_of_these_bands_eV": 2.74}, "ground_state": {"method": "r²SCAN", "program": "dft", "energy_above_hull_meV_per_atom": 0, "magnetic_order": "none"}, "notes_on_the_results": {"notes": ["The bands are r²SCAN's, corrected by a fit to HSE06's own levels at 46 k-points. Near the edges the fit misses a point that is left out of it by about 11 meV, on average.", "The bands have a gap of 2.74 eV.", "Within 0.3 eV of their top, the valence bands have maxima at a point near k = (0, 0, 0.24) (2 valleys), at Γ (one valley, in one spin–orbit branch, 0.08 eV lower), at A (one valley, 0.12 eV lower) and at K (2 valleys, 0.28 eV lower). Here k is in the reciprocal axes of the conventional cell. Valleys with a barrier of under 15 meV between them count as one. Where the coupling parts the spins, a valley that is named for a point may lie beside it. Where two bands cross, the interpolation can make the crossing look like a valley.", "The sums count the calculated bands' states within 1.2 eV of the band edges, with BoltzTraP2's limit on the Fermi function's argument (fd._FD_XMAX) set to 60. For the second set, our script finds the mean squared velocity at each energy in bins of 0.005 meV, on up to eight randomly shifted k-meshes.", "BoltzTraP2 interpolated the bands from 314 k-points that symmetry leaves distinct, and misses further points near the edges by about 3 meV. The crystal's lattice planes lie up to 8.6 Å apart, so each k-point near a band edge was put on a line of 16 across the zone, at right angles to those planes. As a check, the sums were repeated with lines of half as many, with other random shifts. That changes the given tables of Seebeck coefficients and conductivities by 2% or less, with a coefficient's size taken as at least 86 μV/K and at most 500."]}, "run_times": {"this_property": ["r²SCAN+SOC single point with band energies, 5 runs (24 atoms, 36 k-points): from 21 s (bands at 3 k-points) to 80 s (bands at 41 k-points) on 16 vCPUs (AMD EPYC), summing to 4.0 min.", "Gaussian-process model of a hybrid's correction to the bands, 4 runs: 2 to 3 s each on 4 vCPUs (AMD EPYC), summing to 9 s.", "HSE06+SOC single point with band energies, 7 runs (24 atoms, 12 k-points, bands at 6 k-points, light settings): 3.4 to 4.8 min each on 32 vCPUs (AMD EPYC), summing to 30 min.", "r²SCAN+SOC single point with band energies, 4 runs (24 atoms, 36 k-points): from 3.1 min (bands at 64 k-points) to 5.3 min (bands at 65 k-points) on 16 vCPUs (Intel Xeon), summing to 17 min.", "BoltzTraP2, band interpolation and Boltzmann transport, 2 runs (24 atoms, 34 bands): 18 s (113 irreducible k-points) and 24 s (314 irreducible k-points) on 4 vCPUs (AMD EPYC).", "BoltzTraP2, band interpolation and search for valleys (24 atoms, 34 bands, 62 irreducible k-points): 3 s on 4 vCPUs (AMD EPYC).", "Together these used 22 vCPU-hours."]}}